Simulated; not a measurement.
{"formula": "Na2Pt3O8", "space_group": "C2/m", "property": "orbital make-up of the electronic states", "method": {"name": "r²SCAN, with Löwdin's projections of the states", "program": "our DFT code", "known_error": "In our tests on 61 crystals, our DFT code and VASP agreed within 0.05 eV on a centre and 1 point on a share nine times in ten, but another choice of orbitals often changes a share by 10 to 60% of itself, and typically moves a centre by 0.1 eV, or by 0.3 for an early metal's d and 0.7 for a metal's p."}, "notes": ["Our DFT code projects the states on free atoms' orbitals, made orthogonal by Löwdin's method, and our own script averages over energy, so counts and shares are approximate.", "A shell's centre is the mean energy of the middle 80% of its filled states, over all its element's atoms, and its marks are the means around their 10% and 90% points. Its count includes its share of the bonds, so a formally empty shell has one too.", "What a shell has below the lowest energy that is counted, as in the 2s bands of N, O and F, is left out, so its count can be short.", "Energies are from the valence-band top, and states are counted down to −12 eV. A shell may have gaps between its marks, so its centre is a mean and needn't be a level. Weight in a distant band can pull a mark far out, and the centre too.", "The shares of the highest filled and the lowest empty state are means over any states that are degenerate with them. Those within 0.3 eV can differ, since a flatter band nearby can outweigh that state.", "The rest of the states lies in shells that aren't named, such as most elements' outer s, or in no orbital, as between the atoms. Most metals' empty p shells aren't projected on, so their neighbours' counts and shares take in part of that weight.", "These states are calculated without spin–orbit coupling, which would split Pt 5d, and could mix or swap the make-up of the band edges.", "The remaining notes are on the crystal's structure and ground state.", "The ground state's two gaps alone don't show whether spin–orbit coupling has inverted the bands.", "r²SCAN can choose the wrong magnetic order, or give one to a crystal that really has none."], "caution": "The crystal's structure or ground state is in some doubt; see the notes after the results.", "values": {"filled_shells": {"Pt 5d": {"electrons_per_atom": 7.4, "centre_eV": -4.39, "lower_mark_eV": -7.3, "upper_mark_eV": -0.9}, "O 2p": {"electrons_per_atom": 4.8, "centre_eV": -3.68, "lower_mark_eV": -7.0, "upper_mark_eV": -0.9}}, "shares_within_0.3_eV_of_the_valence_band_top_percent": {"O 2p": 62, "Pt 5d": 35, "the rest": 3}, "shares_within_0.3_eV_of_the_conduction_band_bottom_percent": {"O 2p": 60, "Pt 5d": 36, "the rest": 3}, "shares_of_the_highest_filled_state_percent": {"O 2p": 59, "Pt 5d": 37, "the rest": 4}, "shares_of_the_lowest_empty_state_percent": {"O 2p": 65, "Pt 5d": 33, "the rest": 2}, "other_spins_edge_below_the_valence_band_top_eV": 0.22, "other_spins_edge_above_the_conduction_band_bottom_eV": 1.79, "top_and_bottom_have_opposite_spins": false}, "structure": {"cell": {"a": 11.172, "b": 6.182, "c": 5.235, "beta": 109.51}, "sites": [["Na", "4i", 0.2791, 0, 0.849], ["Pt", "2a", 0, 0, 0], ["Pt", "4h", 0, 0.2563, 0.5], ["O", "4i", 0.0957, 0, 0.4058], ["O", "4i", 0.4, 0, 0.5568], ["O", "8j", 0.0991, 0.2239, 0.8891]], "relaxed_in": "r²SCAN", "starting_structure": "a calculated one from the Alexandria database"}, "ground_state": {"method": "r²SCAN", "program": "our DFT code", "energy_above_hull_meV_per_atom": 14, "magnetic_order": "ferromagnetic", "kind_of_order_is_decided_in_this_method": false}, "notes_on_the_results": {"notes": ["The remaining notes are on the crystal's structure and ground state.", "The magnetic order is undecided, since the lowest states are too close to rank with confidence.", "In r²SCAN, a gap as narrow as this crystal's is often half the real one, or less."]}, "run_times": {"this_property": ["Our DFT code, r²SCAN single point with density of states (13 atoms, 7×7×7 k-mesh, 11×11×11 k-mesh for the density of states, spin-polarised): 1.8 min on 16 vCPUs (Intel Xeon)."]}}